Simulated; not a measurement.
{"formula": "NaMgRuCl6", "space_group": "P-31c", "property": "Mössbauer parameters", "of": {"nucleus": "99Ru"}, "method": {"name": "r²SCAN", "program": "dft", "known_error": "In our tests its isomer shifts missed 11 measured ones by 0.06 mm/s on average, of a range of 1.9."}, "notes": ["The parameters are for atoms at rest. Velocities are for the γ ray of 89.4 keV. The coupling is eQVzz, for the excited level's tabulated quadrupole moment Q of +231 mb (Stone, IAEA, INDC(NDS)-0833, 2021).", "The hyperfine field rests on the calculated magnetic order, leaves out its orbital and dipolar parts, which can be as large, and isn't given as a value. In our tests on two oxides, with parallel spins, it was 0.9 and 2.9 times the measured one.", "The isomer shift is against Ru metal, from the density at the nucleus by a straight line that is fitted to the measured shifts of 11 sites. Four of those are complex ions, which we calculated in salts of our own choice. We haven't compared this nucleus's calculated couplings with measured ones.", "The gradients are those of the magnetic state, whose order, uneven filling of the orbitals or slight distortion can give a site a gradient or an asymmetry that the structure's symmetry forbids.", "The gradient at Ru depends on how its open d shell is filled, which spin–orbit coupling, left out here, can change. In our tests on four salts of Fe with nearly degenerate d orbitals, the splittings were mostly 1.6 to 3 times too large.", "The remaining notes are on the crystal's structure and ground state.", "r²SCAN can choose the wrong magnetic order, or give one to a crystal that really has none."], "caution": "The crystal's structure or ground state is in some doubt; see the notes after the results.", "values": {"sites": {"Ru": {"isomer_shift_mm_per_s": -0.66, "quadrupole_coupling_mm_per_s": 1.42, "Vzz_1e21_V_per_m2": 18.3, "asymmetry": 0.03, "Vzz_axis": "along c", "contact_hyperfine_field_T": null}}}, "structure": {"cell": {"a": 6.296, "c": 12.118}, "sites": [["Na", "2b", 0, 0, 0], ["Mg", "2c", "1/3", "2/3", 0.25], ["Ru", "2d", "2/3", "1/3", 0.25], ["Cl", "12i", 0.0148, 0.3642, 0.6386]], "relaxed_in": "r²SCAN", "starting_structure": "a calculated one from the Alexandria database"}, "ground_state": {"method": "r²SCAN", "program": "dft", "energy_above_hull_meV_per_atom": 9, "magnetic_order": "antiferromagnetic"}, "notes_on_the_results": {"notes": ["At Ru the calculation gives a contact hyperfine field of size 19.7 T.", "By Löwdin's projections, Ru's d orbitals hold 6.76 electrons, and dxy + dx²−y² − (dxz + dyz)/2 − dz² is +0.57, with z along the axis of Vzz. These counts move charge from anions to cations, so they compare only between sites with like neighbours, and to about 0.03 electron. A positive imbalance makes Vzz more positive, but uneven p orbitals, which aren't counted, often outweigh it.", "The remaining notes are on the crystal's structure and ground state.", "Without a U, the gap in r²SCAN of a compound with moments on an open d shell can be several times too narrow.", "The ground state leaves out spin–orbit coupling, which is strong on Ru, and can change or remove the moments, and with them the order and any gap."]}, "run_times": {"this_property": ["r²SCAN single point with electric field gradients (36 atoms, 54 k-points, spin-polarised): 45 s on 16 vCPUs (Intel Xeon).", "r²SCAN single point (36 atoms, 54 k-points, spin-polarised): 71 s on 16 vCPUs (Intel Xeon).", "Together these used 31 vCPU-minutes."]}}